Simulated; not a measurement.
{"formula": "BiAlAsO6", "space_group": "P-31c", "property": "plasma frequency and Fermi velocity", "method": {"name": "r²SCAN", "program": "The DFT code and BoltzTraP2 26.3.1", "known_error": "In our tests on 28 metals, its plasma frequencies missed the measured ones by 13% in the median and were mostly too high, most of all in the magnets Fe and FeSn, at 1.7 and 2.6 times the measured."}, "notes": ["The sums over the Fermi surface are at 300 K, without spin–orbit coupling. The plasma frequency is Drude's, unscreened. All electrons are taken to have one mean free path λ, which isn't calculated. Correlations that make electrons heavier are left out."], "caution": "Some of these results are doubtful; see the notes after them.", "structure": {"cell": {"a": 4.932, "c": 9.418}, "sites": [["Bi", "2b", 0, 0, 0], ["Al", "2c", "1/3", "2/3", 0.25], ["As", "2d", "2/3", "1/3", 0.25], ["O", "12i", 0.0086, 0.3755, 0.6428]], "relaxed_in": "r²SCAN", "starting_structure": "a calculated one from the Alexandria database"}, "values": {"plasma_frequency_eV": 2.72, "rms_fermi_velocity_1e5_m_per_s": 3.75, "resistivity_times_mean_free_path_1e-16_ohm_m2": 26.7, "lowest_plasma_frequency_eV": 2.45, "highest_plasma_frequency_eV": 3.18, "resistivity_times_mean_free_path_along_best_axis_1e-16_ohm_m2": 20.8, "resistivity_times_mean_free_path_along_worst_axis_1e-16_ohm_m2": 31.2}, "ground_state": {"method": "r²SCAN", "program": "dft", "energy_above_hull_meV_per_atom": 74, "magnetic_order": "none"}, "notes_on_the_results": {"notes": ["The plasma frequency is 2.45 eV in the ab plane and 3.18 along c, with a root mean square of 2.72. On their own k-mesh, these sums have 0.22 states per eV and atom at the Fermi level.", "The resistivity times λ is 31.2 × 10⁻¹⁶ Ω m² in the ab plane and 20.8 along c, with a harmonic mean of 26.7.", "A check of the slopes at some points suggests that the interpolation makes the plasma frequency about 5% too low.", "The remaining notes are on the crystal's structure and ground state.", "By the formula's charges, its Bi has a partly filled s shell, so in the real crystal those ions may split into two valences and open a gap. In our tests BaBiO₃, SrBiO₃ and BiO₂ were metals with one Bi site, but had gaps in lower forms with two."]}, "run_times": {"this_property": ["r²SCAN single point with band energies, 27 runs (18 atoms, 320 k-points): from 9 s (bands at 58 k-points) to 47 s (bands at 1,331 k-points) on 16 vCPUs (AMD EPYC), summing to 13 min.", "BoltzTraP2, band interpolation and Boltzmann transport, 5 runs (18 atoms, 2 bands): from 3 s (58 irreducible k-points) to 41 s (2,340 irreducible k-points) on 4 vCPUs (AMD EPYC), summing to 58 s.", "BoltzTraP2, band interpolation and Boltzmann transport, 2 runs (18 atoms, 2 bands): 3.7 min (6,656 irreducible k-points) and 12 min (13,702 irreducible k-points) on 32 vCPUs.", "Together these used 12 vCPU-hours."]}}